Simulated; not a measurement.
{"step": "Si(CH3)2(OC(CH3)(CHC(CH3)(O)))* → acac* + Si(CH3)2*", "abbreviations": {"acac": "acetylacetonate, C5H7O2"}, "face": "Ir(111)", "about": "Part of a network of reactions for the thermal atomic layer deposition of Ir on itself. The slab was cut from the crystal at rev-vdW-DF2's lattice (a = 3.859 Å), and is 11.1 Å thick, with its lowest 67% of atoms held. In rev-vdW-DF2's tests of this slab with Cl, CO and an adatom, a finer k-mesh than the energies' moved an energy of adsorption by up to 0.02 eV (1.0%), a wider cell (where the site was the same) by 0.05 eV (2.3%), and more held layers by 0.06 eV (2.9%), where the percentages are of those energies' mean size.", "method": "Plane-wave PAW DFT in our DFT code. rev-vdW-DF2 made the structures and vibrations, from starts that learned potentials proposed, and r²SCAN+rVV10, optB88-vdW and RPBE are single points on those structures. optB88-vdW is close kin to rev-vdW-DF2, so their agreement shows little, and RPBE has no dispersion, so it binds large fragments too weakly. A star marks what is adsorbed. Each fragment is alone in its cell on a clean face, where a film that grows is crowded and rough. Energies are electronic, with no zero-point energy unless they say so. The slab is Ir150, with its lowest 100 atoms held, in a cell of 1.61 nm² by 30 Å, with a dipole correction. Its k-mesh is 2×2 shifted for structures and 3×3 shifted for energies, which are extrapolated from a Gaussian smearing of 0.2 eV. Each energy had a search for lower electronic states. rev-vdW-DF2's also tested for a magnet, and the other methods have spin only where it found one. Wavenumbers are with the slab held still, so by the reduced mass the stretch of a bond to one of its atoms is too low, by up to about half where that atom is much the lighter. Reactants and products are each at their lowest found, and apart, from runs that aren't among those timed here. Atoms count as bonded within 1.22 times the sum of their covalent radii plus 0.1 Å, and hollows of different stacking aren't told apart.", "search": "The learned potential PET-MAD began 18 scans and 40 guesses with the bonds half made, and refined the lowest, which it also tried at 24 other places. Another learned potential climbed from 32 copies of the lowest tops. DFT tried 3 of the lowest paths, and a lower one may exist. Moves between sites and conformers are taken to be faster than the step. One calculator jumped between all these structures, which is the likely cause of any warning on its trajectory's energy.", "known_errors": ["Against 15 barriers of small molecules on Ru, Rh, Ir and NiAl, derived from measurements (three are those of functionals that match molecular beams, one of them RPBE), the mean absolute error was 0.41 eV (46% of the mean size) in rev-vdW-DF2, 0.50 (55%) in r²SCAN+rVV10, 0.35 (39%) in optB88-vdW and 0.16 (18%) in RPBE. On average rev-vdW-DF2 put the 7 from the gas 0.56 eV (77%) too low, the 5 splittings on the surface 0.29 eV (31%) too low and the 3 recombinations 0.28 eV (22%) too high. In rev-vdW-DF2, 29 differences between them of over 0.2 eV (0.87 on average) were 58% off, and 86% had the right sign. So rev-vdW-DF2 missed our pass mark (0.2 eV and 25%, with differences under 50% off and 85% right in sign). RPBE met it. Trends between faces are barely tested. No measured case had a halogen, a precursor or a large ligand, or was on Mo or a silicide.", "A random 162 steps were searched again on PET-MAD alone, about three times as hard and from another seed. In rev-vdW-DF2 its top was over 0.1 eV lower (about 14% of a typical barrier) in 24, and that much higher in 11. Only 10 of the lower ones were converged saddles that lead to the products, and those were at most 0.5 eV lower.", "As a test of the program alone, VASP made r²SCAN+rVV10 single points on the same structures for 1099 steps of smaller fragments without spin. Its barriers differed from our DFT code's by a mean 0.004 eV (0.6% of their mean size), and by at most 0.03."], "outcome": "The top is a saddle that was converged on DFT's forces, with a negative curvature along its mode. DFT relaxations from its two sides gave the structures before and after it. Those could stop at 0.05 eV/Å, so either may be a shelf and no true minimum.", "top_above_the_reactants_eV": {"rev-vdW-DF2": 0.69, "r²SCAN+rVV10": 0.76, "optB88-vdW": 0.79, "RPBE": 0.68, "range": "0.11 eV, 15% of their mean size (0.10 eV without RPBE)"}, "reaction_energy_eV": {"rev-vdW-DF2": 0.23, "r²SCAN+rVV10": 0.22, "optB88-vdW": 0.34, "RPBE": 0.03, "range": "0.31 eV, 151% of their mean size (0.12 eV without RPBE)", "signs": "too near zero to tell"}, "rates": {"about": "By transition-state theory, at kT/h over the highest in free energy of the top and the two sides, with no tunnelling, diffusion or count of equivalent paths. Where two fragments meet, a constant is per site, and is to be multiplied by both coverages. The adsorbate's atoms vibrate harmonically on a rigid slab, with imaginary modes and those under 50 cm⁻¹ raised to that, which understates the entropy of what is loosely bound.", "°C": [200, 300, 400], "forward": {"rev-vdW-DF2_zero_point_change_to_the_top_eV": -0.05, "rev-vdW-DF2_prefactor_over_the_top_at_300_°C_per_s": "6.0e+12", "log10_rate_constant_per_s": {"rev-vdW-DF2": [5.9, 7.1, 8.0], "r²SCAN+rVV10": [5.1, 6.5, 7.5], "optB88-vdW": [4.8, 6.2, 7.2], "RPBE": [6.0, 7.2, 8.1], "range": [1.2, 1.0, 0.9], "range_without_RPBE": [1.1, 0.9, 0.8]}}, "backward": {"rev-vdW-DF2_zero_point_change_to_the_top_eV": 0.01, "rev-vdW-DF2_prefactor_over_the_top_at_300_°C_per_s": "1.7e+12", "log10_rate_constant_per_s": {"rev-vdW-DF2": [7.3, 8.2, 8.8], "r²SCAN+rVV10": [6.4, 7.4, 8.1], "optB88-vdW": [7.3, 8.2, 8.8], "RPBE": [5.3, 6.5, 7.4], "range": [2.0, 1.7, 1.4], "range_without_RPBE": [0.9, 0.8, 0.7]}}}, "in_rev-vdW-DF2": {"apart": {"Si(CH3)2(OC(CH3)(CHC(CH3)(O)))*": "O to 1 Ir; C to 1 Ir (×2); Si to 1 Ir", "acac*": "O to 1 Ir (×2); C to 1 Ir (×2)", "Si(CH3)2*": "Si to 2 Ir"}, "along_the_path": {"before": {"eV_against_the_top_on_the_structures_mesh": -0.67, "parting_O14–Si15_Å": 1.8, "bonded": "O to 1 Ir (×2); C to 1 Ir (×2); Si to 2 Ir"}, "top": {"eV_against_the_top_on_the_structures_mesh": 0.0, "parting_O14–Si15_Å": 2.49, "bonded": "O to 1 Ir (×2); C to 1 Ir (×2); Si to 3 Ir"}, "after": {"eV_against_the_top_on_the_structures_mesh": -0.39, "parting_O14–Si15_Å": 3.48, "bonded": "O to 1 Ir (×2); C to 1 Ir (×2); Si to 2 Ir"}}, "at_the_top": {"bonds_to_the_slab_Å": {"O6–Ir(s)": [2.11], "C7–Ir(s)": [2.13], "C9–Ir(s)": [2.16], "O14–Ir(s)": [2.09], "Si15–Ir(s)": [2.39, 2.55, 2.88]}, "own_bonds_Å": {"C1–C5": 1.49, "C5–O6": 1.26, "C5–C7": 1.46, "C7–C9": 1.56, "C9–C10": 1.52, "C9–O14": 1.4, "Si15–C16": 1.9, "Si15–C20": 1.9}, "bader_charge_e": 0.14, "bader_charges_e": {"C1": 0.01, "C5": 0.81, "O6": -1.06, "C7": -0.11, "C9": 0.44, "C10": 0.02, "O14": -0.98, "Si15": 2.02, "C16": -0.69, "C20": -0.67}, "work_function_eV": {"clean": 5.75, "with_it": 4.67}, "d_band_centre_of_the_bonded_atoms_when_clean_eV": -2.13, "largest_move_of_a_slab_atom_Å": 0.1, "wavenumbers_cm-1": "140i 54 62 108 115 120 133 140 144 165 168 182 221 223 232 256 283 299 307 367 404 465 530 559 594 626 634 651 687 717 747 762 846 857 912 959 980 994 1034 1079 1093 1169 1200 1212 1291 1335 1338 1372 1384 1385 1397 1403 1413 1416 1430 1500 2898 2923 2925 2936 2966 2995 2996 3001 3004 3033 3035 3046 3060", "structure_Å": "C1 0.00 0.00 4.00; H2 0.37 1.03 3.85; H3 -0.79 0.06 4.76; H4 0.82 -0.64 4.34; C5 -0.55 -0.49 2.70; O6 0.04 -1.46 2.16; C7 -1.73 0.15 2.13; H8 -2.01 1.05 2.70; C9 -2.97 -0.79 2.05; C10 -3.09 -1.83 3.15; H11 -2.21 -2.49 3.18; H12 -3.97 -2.46 2.98; H13 -3.20 -1.33 4.13; O14 -4.08 0.06 2.04; Si15 -6.43 -0.77 2.04; C16 -6.84 -2.16 3.27; H17 -6.74 -3.17 2.83; H18 -6.17 -2.07 4.14; H19 -7.87 -2.02 3.61; C20 -6.59 0.75 3.17; H21 -6.17 1.67 2.76; H22 -7.65 0.90 3.39; H23 -6.06 0.50 4.11; Ir(s) -0.08 -1.70 0.06; Ir(s) -1.43 0.69 0.08; Ir(s) -2.83 -1.68 0.10; Ir(s) -4.20 0.69 0.05; Ir(s) -8.30 -1.69 0.05; Ir(s) -6.95 0.70 0.02; Ir(s) -5.56 -1.72 0.02"}}, "notes": ["Whatever has over nine atoms other than H is in a wider cell than the rest. Each energy is taken against its own cell's clean slab."], "run_times": ["a search for a fragment's poses with the learned potential PET-MAD (173 atoms): 1,211 s on 16 vCPUs (Intel Xeon).", "a search for a step's saddles with the learned potential PET-MAD (173 atoms): 1,132 s on 16 vCPUs (AMD EPYC).", "rev-vdW-DF2 search for a saddle and its ends in our DFT code, with the learned potential PET-MAD choosing the steps (173 atoms): 2,919 s on 16 vCPUs (AMD EPYC).", "rev-vdW-DF2 relaxation of a slab in our DFT code (150 atoms): 177 s on 16 vCPUs (AMD EPYC).", "a run of our DFT code that needed more memory, 2 runs (150 to 173 atoms): 260 to 445 s each on 16 vCPUs (AMD EPYC).", "rev-vdW-DF2 single point on a slab in our DFT code, with a search for lower electronic states, 2 runs (150 to 173 atoms): 962 to 1,569 s each on 32 vCPUs (AMD EPYC, Intel Xeon).", "r²SCAN+rVV10 single point on a slab in our DFT code, with a search for lower electronic states, 2 runs (150 to 173 atoms): 475 to 1,019 s each on 16 vCPUs (AMD EPYC).", "optB88-vdW single point on a slab in our DFT code, with a search for lower electronic states, 2 runs (150 to 173 atoms): 189 to 509 s each on 16 vCPUs (AMD EPYC, Intel Xeon).", "RPBE single point on a slab in our DFT code, with a search for lower electronic states, 2 runs (150 to 173 atoms): 123 to 178 s each on 16 vCPUs (AMD EPYC).", "rev-vdW-DF2 single point on a slab in our DFT code, with a search for lower electronic states (150 atoms): 111 s on 16 vCPUs (AMD EPYC).", "searches for saddles and their ends with a learned potential, and not DFT (173 atoms): 41 s on one shared H100.", "rev-vdW-DF2 force constants of an adsorbate by finite differences in our DFT code, 4 runs (173 atoms): 1,802 to 3,324 s each on 16 vCPUs (AMD EPYC, Intel Xeon)."]}